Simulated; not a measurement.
{"formula": "SrAuZn", "space_group": "Pnma", "property": "plasma frequency and Fermi velocity", "method": {"name": "r²SCAN", "program": "The DFT code and BoltzTraP2 26.3.1", "known_error": "In our tests on 28 metals, its plasma frequencies missed the measured ones by 13% in the median and were mostly too high, most of all in the magnets Fe and FeSn, at 1.7 and 2.6 times the measured."}, "notes": ["BoltzTraP2 interpolated the bands from 6156 irreducible k-points. The sums over the Fermi surface are at 300 K, without spin–orbit coupling. The plasma frequency is Drude's, unscreened. All electrons are taken to have one mean free path λ, which isn't calculated. Correlations that make electrons heavier are left out."], "values": {"plasma_frequency_eV": 4.53, "rms_fermi_velocity_1e5_m_per_s": 5.83, "resistivity_times_mean_free_path_1e-16_ohm_m2": 15.1, "lowest_plasma_frequency_eV": 3.34, "highest_plasma_frequency_eV": 5.45, "resistivity_times_mean_free_path_along_best_axis_1e-16_ohm_m2": 11.2, "resistivity_times_mean_free_path_along_worst_axis_1e-16_ohm_m2": 23.8}, "structure": {"cell": {"a": 7.72, "b": 4.633, "c": 7.941}, "sites": [["Sr", "4c", 0.0043, 0.25, 0.2025], ["Au", "4c", 0.2985, 0.25, 0.9102], ["Zn", "4c", 0.181, 0.25, 0.581]], "relaxed_in": "r²SCAN", "starting_structure": "a calculated one from the Alexandria database"}, "ground_state": {"method": "r²SCAN", "program": "dft", "energy_above_hull_meV_per_atom": 11, "magnetic_order": "none"}, "notes_on_the_results": {"notes": ["The plasma frequency is 5.45 eV along b, 4.56 along c and 3.34 along a, with a root mean square of 4.53. On their own k-mesh, these sums have 0.55 states per eV and atom at the Fermi level.", "The resistivity times λ is 11.2 × 10⁻¹⁶ Ω m² along b, 14.8 along c and 23.8 along a, with a harmonic mean of 15.1.", "The remaining notes are on the crystal's structure and ground state.", "The crystal lies 11 meV per atom above another structure of this formula, one from Alexandria in space group P-6m2."]}, "run_times": {"this_property": ["r²SCAN single point with band energies, 17 runs (12 atoms, 160 k-points): from 12 s (bands at 54 k-points) to 49 s (bands at 1,026 k-points) on 16 vCPUs (AMD EPYC), summing to 8.5 min.", "BoltzTraP2, band interpolation and Boltzmann transport, 5 runs (12 atoms): from 4 s (8 bands, 54 irreducible k-points) to 32 s (10 bands, 2,223 irreducible k-points) on 4 vCPUs (AMD EPYC), summing to 57 s.", "BoltzTraP2, band interpolation and Boltzmann transport (12 atoms, 10 bands, 6,156 irreducible k-points): 2.0 min on 32 vCPUs (Intel Xeon).", "Together these used 3.4 vCPU-hours."]}}